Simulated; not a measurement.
{"formula": "C13H12F3NO2", "space_group": "P2_1", "property": "band gap", "method": {"name": "HSE06, without phonons or spin–orbit coupling, but for the values that name the coupling", "program": "dft", "known_error": "In our tests on crystals of molecules or rare-gas atoms, HSE06's gap was 2 to 4.6 eV narrower than our G₀W₀'s and 3.8 narrower than one measured band gap, though 0.3 above one edge of absorption."}, "notes": ["HSE06's band edges were sought on its k-mesh, at points where the ground state's bands lie at or near their edges, and where its own levels pointed to a narrower gap. So a place that symmetry doesn't fix is usually taken from those bands, and is only rough.", "Coordinates of k are in the reciprocal axes of the conventional cell."], "values": {"band_gap_eV": 4.4, "gap_type": "indirect", "valence_top_at": "Γ", "conduction_bottom_at": "near k = (0, 0.4, 0.17)", "least_direct_gap_eV": 4.47, "least_direct_gap_at": "near k = (0, 0.4, 0.17)", "band_gap_with_spin_orbit_eV": 4.4}, "structure": {"cell": {"a": 7.989, "b": 5.316, "c": 13.57, "beta": 90.45}, "sites": [["C", "2a", 0.0302, 0, 0.1447], ["C", "2a", 0.149, 0.9932, 0.3184], ["C", "2a", 0.1844, 0.0714, 0.5352], ["C", "2a", 0.1829, 0.0323, 0.2083], ["C", "2a", 0.2137, 0.0911, 0.636], ["C", "2a", 0.227, 0.2235, 0.3639], ["C", "2a", 0.2482, 0.2523, 0.4706], ["C", "2a", 0.2531, 0.303, 0.2021], ["C", "2a", 0.3059, 0.2921, 0.6733], ["C", "2a", 0.3402, 0.455, 0.5089], ["C", "2a", 0.3677, 0.4748, 0.6095], ["C", "2a", 0.3804, 0.0627, 0.9274], ["C", "2a", 0.4241, 0.3111, 0.1535], ["H", "2a", 0.0152, 0.9854, 0.3352], ["H", "2a", 0.1132, 0.9134, 0.5066], ["H", "2a", 0.1648, 0.949, 0.6854], ["H", "2a", 0.1696, 0.4322, 0.1627], ["H", "2a", 0.2044, 0.8181, 0.3453], ["H", "2a", 0.2767, 0.8985, 0.1825], ["H", "2a", 0.2867, 0.0027, 0.874], ["H", "2a", 0.3303, 0.3104, 0.7515], ["H", "2a", 0.3673, 0.2616, 0.944], ["H", "2a", 0.3706, 0.947, 0.9933], ["H", "2a", 0.3919, 0.5926, 0.4586], ["H", "2a", 0.4379, 0.6325, 0.639], ["O", "2a", 0.4541, 0.5354, 0.1136], ["O", "2a", 0.4775, 0.6384, 0.8459], ["N", "2a", 0.2777, 0.3917, 0.3031], ["F", "2a", 0.0314, 0.2635, 0.8499], ["F", "2a", 0.0621, 0.0455, 0.0488], ["F", "2a", 0.0953, 0.6562, 0.8295]], "relaxed_in": "r²SCAN+rVV10", "starting_structure": "a measured one from the Crystallography Open Database"}, "ground_state": {"method": "r²SCAN+rVV10", "program": "dft", "energy_above_hull_meV_per_atom": 261, "band_gap_eV": 3.57, "magnetic_order": "none"}, "notes_on_the_results": {"notes": ["Spin–orbit coupling doesn't change the gap in r²SCAN on this structure, and so is taken not to change HSE06's.", "The remaining notes are on the crystal's structure and ground state.", "Its volume ends 6% smaller than in the measured structure from which it began. The calculation leaves out thermal and zero-point expansion."]}, "run_times": {"this_property": ["HSE06 single point with band energies (62 atoms, 12 k-points, bands at 8 k-points): 67 s on 16 vCPUs (Intel Xeon).", "r²SCAN single point, 2 runs (62 atoms): 9 s (18 k-points) and 23 s (72 k-points) on 16 vCPUs.", "r²SCAN single point with band energies, 2 runs (62 atoms, 18 k-points): 15 s (bands at 21 k-points) and 29 s (bands at 50 k-points) on 16 vCPUs.", "r²SCAN+SOC single point with band energies (62 atoms, 18 k-points, with a search for the band edges over many further k-points): 1.8 min on 16 vCPUs (AMD EPYC).", "Together these used 66 vCPU-minutes.", "Of these, the runs added for a study of the band edges with spin–orbit coupling (methods run: r²SCAN, r²SCAN+SOC) used 48 vCPU-minutes.", "A calculation may also rest on runs that weren't added for it."]}}